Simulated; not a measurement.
{"formula": "Y13Ag2", "space_group": "P-1", "property": "plasma frequency and Fermi velocity", "method": {"name": "r²SCAN", "program": "The DFT code and BoltzTraP2 26.3.1", "known_error": "In our tests on 28 metals, its plasma frequencies missed the measured ones by 13% in the median and were mostly too high, most of all in the magnets Fe and FeSn, at 1.7 and 2.6 times the measured."}, "notes": ["BoltzTraP2 interpolated the bands from 1802 irreducible k-points. The sums over the Fermi surface are at 300 K, without spin–orbit coupling. The plasma frequency is Drude's, unscreened. All electrons are taken to have one mean free path λ, which isn't calculated. Correlations that make electrons heavier are left out.", "These are the figures of the magnetic order that is given, and can change much with that order.", "The remaining notes are on the crystal's structure and ground state.", "r²SCAN can give a metal moments that are too large, or that the real one lacks, and can choose the wrong order."], "structure": {"cell": {"a": 6.712, "b": 8.587, "c": 8.901, "alpha": 65.96, "beta": 79.37, "gamma": 83.08}, "sites": [["Y", "1a", 0, 0, 0], ["Y", "2i", 0.1127, 0.477, 0.7277], ["Y", "2i", 0.1957, 0.2343, 0.1453], ["Y", "2i", 0.2422, 0.952, 0.574], ["Y", "2i", 0.3135, 0.6605, 0.9642], ["Y", "2i", 0.3708, 0.4074, 0.3905], ["Y", "2i", 0.4921, 0.8576, 0.2089], ["Ag", "2i", 0.0613, 0.7719, 0.3828]], "relaxed_in": "r²SCAN", "starting_structure": "a calculated one from the Alexandria database"}, "values": {"plasma_frequency_eV": 1.39, "rms_fermi_velocity_1e5_m_per_s": 1.46, "resistivity_times_mean_free_path_1e-16_ohm_m2": 40.7, "lowest_plasma_frequency_eV": 1.24, "highest_plasma_frequency_eV": 1.56, "resistivity_times_mean_free_path_along_best_axis_1e-16_ohm_m2": 33.8, "resistivity_times_mean_free_path_along_worst_axis_1e-16_ohm_m2": 48.9, "spin_polarisation_of_current_percent": -10}, "ground_state": {"method": "r²SCAN", "program": "dft", "energy_above_hull_meV_per_atom": 78, "magnetic_order": "ferromagnetic"}, "notes_on_the_results": {"notes": ["The plasma frequency is 1.56 eV at 25° from the normal to the bc plane, 1.36 at 11° from [111] and 1.24 at 14° from [01−1], with a root mean square of 1.39.", "The resistivity times λ is 33.8 × 10⁻¹⁶ Ω m² at 26° from the normal to the bc plane, 42.3 at 8° from [111] and 48.9 at 11° from [01−1], with a harmonic mean of 40.7.", "The mean plasma frequency is 0.93 eV for the majority spin and 1.03 eV for the minority spin, which add in squares. In these sums the two spins have 0.62 and 0.45 states per eV and atom, with root-mean-square velocities of 1.28 and 1.67 × 10⁵ m/s. With one relaxation time, the current's spin polarisation is 10%, in favour of the minority spin."]}, "run_times": {"this_property": ["r²SCAN single point with band energies, 11 runs (15 atoms, 210 k-points, spin-polarised): from 2.0 min (bands at 451 k-points) to 3.7 min (bands at 450 k-points) on 16 vCPUs (AMD EPYC), summing to 32 min.", "BoltzTraP2, band interpolation and Boltzmann transport, 4 runs (15 atoms): from 4 s (22 bands, 88 irreducible k-points) to 22 s (25 bands, 1,802 irreducible k-points) on 4 vCPUs (AMD EPYC), summing to 39 s.", "Together these used 8.7 vCPU-hours."]}}